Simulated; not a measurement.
{"series": "Ions by the loss of Cl from BiClₙ, in the gas", "what_changes": "the number of Cl ligands, n", "about": "These values are gathered from the members' own records, and the series may have further members that aren't given here. A pair of members is compared in the methods that have both. The methods disagree on it if two put it in opposite orders, each by more than any stated margin, and it's otherwise too close to tell if one is within that margin. Signs are counted likewise. A percentage is null where the mean size is within the margin. Agreement between methods doesn't show that they're right.", "quantities": [{"quantity": "the threshold at 0 K of dissociative attachment, with the electron on what is lost, in eV", "methods_and_checks": ["A threshold is the least energy that an electron has to bring for the parts at rest, with no barrier or resonance calculated, and a negative one means that the step gives out energy. Single points in PySCF, in a triple-zeta basis with diffuse functions (quadruple zeta for CCSD(T)), on ωB97X-D3(BJ) structures, with a shared spin–orbit shift and, unless the value is vertical, zero-point energy. A member may never have been made. Each ion has the lowest form that any start reached. Other isomers weren't searched for, and may lie lower. Thresholds of attachment aren't checked against measurements."], "members": [{"member": "e⁻ + BiCl → Bi + Cl⁻", "ωB97M-V": -0.46, "PBE0-D3(BJ)": -0.38, "r²SCAN-D4": -0.42, "B2GP-PLYP-D3(BJ)": -0.45, "CCSD(T)": -0.59}, {"member": "e⁻ + BiCl2 → BiCl + Cl⁻", "ωB97M-V": -0.83, "PBE0-D3(BJ)": -0.74, "r²SCAN-D4": -0.76, "B2GP-PLYP-D3(BJ)": -0.8, "CCSD(T)": -0.87}, {"member": "e⁻ + BiCl3 → BiCl2 + Cl⁻", "ωB97M-V": -0.54, "PBE0-D3(BJ)": -0.43, "r²SCAN-D4": -0.44, "B2GP-PLYP-D3(BJ)": -0.46, "CCSD(T)": -0.48}], "agreement": {"margin": 0.05, "all methods": {"on_each_member's_sign": {"agree": 3, "disagree": 0}, "on_each_pair's_order": {"agree": 2, "disagree": 1}}, "PBE0-D3(BJ) against ωB97M-V": {"on_each_member's_sign": {"agree": 3, "disagree": 0}, "on_each_pair's_order": {"agree": 2, "disagree": 0, "too_close_to_tell": 1}, "mean_difference": 0.0933, "mean_absolute_difference_as_percent_of_the_mean_size": 15.3, "mean_absolute_difference_in_changes_between_members_as_percent_of_their_mean_size": 8.1}, "r²SCAN-D4 against ωB97M-V": {"on_each_member's_sign": {"agree": 3, "disagree": 0}, "on_each_pair's_order": {"agree": 2, "disagree": 0, "too_close_to_tell": 1}, "mean_difference": 0.07, "mean_absolute_difference_as_percent_of_the_mean_size": 11.5, "mean_absolute_difference_in_changes_between_members_as_percent_of_their_mean_size": 16.2}, "B2GP-PLYP-D3(BJ) against ωB97M-V": {"on_each_member's_sign": {"agree": 3, "disagree": 0}, "on_each_pair's_order": {"agree": 2, "disagree": 0, "too_close_to_tell": 1}, "mean_difference": 0.04, "mean_absolute_difference_as_percent_of_the_mean_size": 6.6, "mean_absolute_difference_in_changes_between_members_as_percent_of_their_mean_size": 18.9}, "CCSD(T) against ωB97M-V": {"on_each_member's_sign": {"agree": 3, "disagree": 0}, "on_each_pair's_order": {"agree": 2, "disagree": 1}, "mean_difference": -0.0367, "mean_absolute_difference_as_percent_of_the_mean_size": 12.6, "mean_absolute_difference_in_changes_between_members_as_percent_of_their_mean_size": 51.4}}}, {"quantity": "the threshold at 0 K of dissociative ionisation, in eV", "methods_and_checks": ["A threshold is the least energy that an electron has to bring for the parts at rest, with no barrier or resonance calculated, and a negative one means that the step gives out energy. Single points in PySCF, in a triple-zeta basis with diffuse functions (quadruple zeta for CCSD(T)), on ωB97X-D3(BJ) structures, with a shared spin–orbit shift and, unless the value is vertical, zero-point energy. A member may never have been made. Each ion has the lowest form that any start reached. Other isomers weren't searched for, and may lie lower. The check that follows covers only the members that are marked as within it. On 16 measured thresholds of dissociative ionisation (of halomethanes, three hydrides and three carbonyls), ωB97M-V is off by a mean of 0.25 eV (2.1%), which passes the limit of 3% that was set beforehand, as do its trends."], "members": [{"member": "e⁻ + BiCl → Bi⁺ + Cl + 2 e⁻", "note": "One determinant may give only part of the spin–orbit lowering of the free Bi⁺, so thresholds that produce it may be too high.", "ωB97M-V": 10.34, "PBE0-D3(BJ)": 10.5, "r²SCAN-D4": 10.64, "B2GP-PLYP-D3(BJ)": 10.29, "CCSD(T)": 10.24}, {"member": "e⁻ + BiCl2 → BiCl⁺ + Cl + 2 e⁻", "ωB97M-V": 10.93, "PBE0-D3(BJ)": 11.0, "r²SCAN-D4": 11.07, "B2GP-PLYP-D3(BJ)": 10.86, "CCSD(T)": 10.82}, {"member": "e⁻ + BiCl3 → BiCl2⁺ + Cl + 2 e⁻", "ωB97M-V": 11.43, "PBE0-D3(BJ)": 11.44, "r²SCAN-D4": 11.48, "B2GP-PLYP-D3(BJ)": 11.36, "CCSD(T)": 11.35}], "agreement": {"margin": 0.05, "all methods": {"on_each_member's_sign": {"agree": 3, "disagree": 0}, "on_each_pair's_order": {"agree": 3, "disagree": 0}}, "PBE0-D3(BJ) against ωB97M-V": {"on_each_member's_sign": {"agree": 3, "disagree": 0}, "on_each_pair's_order": {"agree": 3, "disagree": 0}, "mean_difference": 0.08, "mean_absolute_difference_as_percent_of_the_mean_size": 0.7, "mean_absolute_difference_in_changes_between_members_as_percent_of_their_mean_size": 13.8}, "r²SCAN-D4 against ωB97M-V": {"on_each_member's_sign": {"agree": 3, "disagree": 0}, "on_each_pair's_order": {"agree": 3, "disagree": 0}, "mean_difference": 0.163, "mean_absolute_difference_as_percent_of_the_mean_size": 1.5, "mean_absolute_difference_in_changes_between_members_as_percent_of_their_mean_size": 22.9}, "B2GP-PLYP-D3(BJ) against ωB97M-V": {"on_each_member's_sign": {"agree": 3, "disagree": 0}, "on_each_pair's_order": {"agree": 3, "disagree": 0}, "mean_difference": -0.0633, "mean_absolute_difference_as_percent_of_the_mean_size": 0.6, "mean_absolute_difference_in_changes_between_members_as_percent_of_their_mean_size": 1.8}, "CCSD(T) against ωB97M-V": {"on_each_member's_sign": {"agree": 3, "disagree": 0}, "on_each_pair's_order": {"agree": 3, "disagree": 0}, "mean_difference": -0.0967, "mean_absolute_difference_as_percent_of_the_mean_size": 0.9, "mean_absolute_difference_in_changes_between_members_as_percent_of_their_mean_size": 2.8}}}, {"quantity": "the threshold at 0 K of dissociative attachment, with the electron on what remains, in eV", "methods_and_checks": ["A threshold is the least energy that an electron has to bring for the parts at rest, with no barrier or resonance calculated, and a negative one means that the step gives out energy. Single points in PySCF, in a triple-zeta basis with diffuse functions (quadruple zeta for CCSD(T)), on ωB97X-D3(BJ) structures, with a shared spin–orbit shift and, unless the value is vertical, zero-point energy. A member may never have been made. Each ion has the lowest form that any start reached. Other isomers weren't searched for, and may lie lower. Thresholds of attachment aren't checked against measurements."], "members": [{"member": "e⁻ + BiCl → Bi⁻ + Cl", "ωB97M-V": 1.98, "PBE0-D3(BJ)": 2.03, "r²SCAN-D4": 2.04, "B2GP-PLYP-D3(BJ)": 2.01, "CCSD(T)": 1.9}, {"member": "e⁻ + BiCl2 → BiCl⁻ + Cl", "ωB97M-V": 1.03, "PBE0-D3(BJ)": 1.14, "r²SCAN-D4": 1.21, "B2GP-PLYP-D3(BJ)": 1.08, "CCSD(T)": 0.99}, {"member": "e⁻ + BiCl3 → BiCl2⁻ + Cl", "ωB97M-V": 0.66, "PBE0-D3(BJ)": 0.73, "r²SCAN-D4": 0.73, "B2GP-PLYP-D3(BJ)": 0.66, "CCSD(T)": 0.63}], "agreement": {"margin": 0.05, "all methods": {"on_each_member's_sign": {"agree": 3, "disagree": 0}, "on_each_pair's_order": {"agree": 3, "disagree": 0}}, "PBE0-D3(BJ) against ωB97M-V": {"on_each_member's_sign": {"agree": 3, "disagree": 0}, "on_each_pair's_order": {"agree": 3, "disagree": 0}, "mean_difference": 0.0767, "mean_absolute_difference_as_percent_of_the_mean_size": 6.3, "mean_absolute_difference_in_changes_between_members_as_percent_of_their_mean_size": 4.5}, "r²SCAN-D4 against ωB97M-V": {"on_each_member's_sign": {"agree": 3, "disagree": 0}, "on_each_pair's_order": {"agree": 3, "disagree": 0}, "mean_difference": 0.103, "mean_absolute_difference_as_percent_of_the_mean_size": 8.4, "mean_absolute_difference_in_changes_between_members_as_percent_of_their_mean_size": 9.1}, "B2GP-PLYP-D3(BJ) against ωB97M-V": {"on_each_member's_sign": {"agree": 3, "disagree": 0}, "on_each_pair's_order": {"agree": 3, "disagree": 0}, "mean_difference": 0.0267, "mean_absolute_difference_as_percent_of_the_mean_size": 2.2, "mean_absolute_difference_in_changes_between_members_as_percent_of_their_mean_size": 3.8}, "CCSD(T) against ωB97M-V": {"on_each_member's_sign": {"agree": 3, "disagree": 0}, "on_each_pair's_order": {"agree": 3, "disagree": 0}, "mean_difference": -0.05, "mean_absolute_difference_as_percent_of_the_mean_size": 4.1, "mean_absolute_difference_in_changes_between_members_as_percent_of_their_mean_size": 3.8}}}]}